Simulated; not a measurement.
{"material": "amorphous Sn₆₂In₃₈ oxide", "family": "amorphous oxide semiconductors", "design": {"base": "Sn", "second": "In", "second_percent": 38, "third": null, "third_percent": 0, "fourth": null, "fourth_percent": 0}, "nominal_atomic_percent": {"In": 13.52, "O": 64.41, "Sn": 22.06}, "method": "One cell of this glass, which learned potentials quenched from the melt and DFT then relaxed. One cell's values scatter about the glass's. Springs kept the hot anions from pairing. So fast a quench leaves more disorder than a real glass has, and the composition may really crystallise or unmix. VASP then calculated the cells in r²SCAN+rVV10 at one k-point, without spin. A cell counts as relaxed if no force is over 0.15 eV/Å. A learned potential proposes how the ions follow a strain or a field, and directions in which it slides are pinned. That can leave one cell's modulus a fifth too high. The moduli are Voigt's averages, an upper bound. Neighbours are counted within 1.32 times the cation's usual distance to its three nearest anions, and their means are over the cations. The mean bond length averages each kind of bond's median. The formation energy is from the elements' crystals and molecules, whose runs had their own cutoff and k-meshes, with no correction. The electrons' responses are plain r²SCAN's. The spectrum is of independent electrons on a finer mesh, with the empty bands raised by HSE06's shift. Tauc's line is fitted where α is 30,000 to 200,000 per cm, and no gap is given where it ends well below the cells' lowest transitions. The index is at 633 nm, from ε∞ in a finite field, with that spectrum's dispersion.", "check_against_measurements": {"summary": "Against measurements on dense films and bulk glasses of oxides and oxynitrides, this method's mean error, and its root-mean-square error in a change, were: density 1% low and 5% (45 cases); Young's modulus 18% low and 21% (29 cases); index 1% high and 3% (34 cases); dielectric constant κ 3% low and 37% (76 cases); Tauc gap 13% low and 23% (31 cases, and 1 with no value). Over amorphous materials of all sorts, they were 1% high and 2% for 50 bond lengths, and 1% high and 13% for 53 coordination numbers. No formation energy or thermal conductivity was compared.", "properties": {"density": {"bar": "met", "least_change_taken_as_resolved": "12%"}, "Young's modulus": {"bar": "missed, with an error in a change of 21% (23% among films), against a bar of 11% and 64% for predicting no change", "least_change_taken_as_resolved": "26%"}, "refractive index": {"bar": "missed, with an error in a change of 4.1% among films, against a bar of 3.5% and 19% for predicting no change", "least_change_taken_as_resolved": "7%"}, "dielectric constant κ": {"bar": "missed, with an error in a change of 37% (45% among films), against a bar of 15% and 90% for predicting no change", "least_change_taken_as_resolved": "57%"}, "mean bond length": {"bar": "missed, with an error in a change of 2.7% among films, against a bar of 2% and 22% for predicting no change", "least_change_taken_as_resolved": "4%"}, "mean coordination number": {"bar": "missed, with an error in a change of 13% (15% among films), against a bar of 10% and 69% for predicting no change", "least_change_taken_as_resolved": "17%"}}}, "atoms_in_the_cell": {"In": 14, "O": 67, "Sn": 23}, "density_g_per_cm3": 6.878, "youngs_modulus_gpa": 115.615, "mean_coordination": 6.027, "mean_bond_length_angstrom": 2.111, "formation_energy_ev_per_atom": -1.761, "bulk_modulus_gpa": 114.959, "shear_modulus_gpa": 43.387, "failures": [], "structure_from_the_learned_potential": {"cubic_cell_side_angstrom": 10.94, "positions_angstrom": {"In": [[3.708, 7.942, 0.649], [4.944, 0.7, 5.828], [0.78, 2.201, 9.019], [3.489, 1.324, 10.584], [4.753, 2.488, 2.452], [9.199, 4.593, 9.653], [6.647, 2.164, 10.386], [7.931, 6.006, 6.795], [3.366, 5.409, 3.335], [1.3, 2.003, 3.291], [7.161, 9.841, 0.626], [0.848, 6.162, 1.065], [2.492, 9.324, 5.307], [7.803, 0.57, 3.857]], "O": [[10.757, 7.972, 1.289], [4.672, 9.155, 2.121], [10.882, 1.765, 4.937], [10.456, 10.615, 1.665], [0.389, 5.282, 2.957], [7.575, 8.515, 2.324], [4.246, 10.242, 4.408], [7.746, 5.067, 2.841], [0.252, 4.193, 9.279], [5.113, 6.667, 2.668], [9.492, 7.258, 5.963], [8.627, 2.954, 10.896], [2.16, 3.766, 4.219], [1.086, 7.89, 4.36], [7.785, 0.543, 1.743], [7.043, 4.18, 6.084], [4.449, 2.684, 6.643], [0.4, 9.178, 9.565], [9.268, 9.972, 7.598], [5.046, 3.537, 9.568], [3.573, 10.219, 7.205], [4.74, 0.761, 1.293], [1.37, 2.733, 7.01], [8.466, 2.586, 3.378], [5.038, 7.977, 8.101], [10.065, 1.621, 7.594], [5.268, 4.23, 3.487], [10.288, 6.659, 8.989], [4.718, 6.271, 10.578], [3.893, 4.34, 1.329], [9.692, 4.497, 4.748], [5.561, 5.727, 7.536], [9.557, 7.218, 3.363], [6.881, 9.727, 4.495], [9.743, 5.428, 0.827], [3.689, 5.415, 5.459], [0.854, 5.263, 6.317], [10.706, 2.641, 1.954], [7.769, 7.628, 8.206], [0.983, 10.039, 6.614], [2.408, 2.992, 10.172], [7.184, 6.355, 0.422], [6.3, 3.23, 1.209], [3.996, 7.878, 5.216], [2.048, 9.32, 1.392], [5.121, 0.764, 9.538], [7.306, 5.086, 9.002], [2.047, 0.948, 1.254], [7.819, 0.342, 9.969], [1.978, 6.092, 10.249], [6.075, 1.754, 4.3], [8.69, 8.586, 10.722], [1.938, 0.399, 9.373], [6.242, 10.732, 7.289], [3.301, 1.532, 3.567], [1.572, 10.488, 3.725], [3.334, 9.23, 9.869], [6.83, 7.154, 5.033], [5.914, 8.807, 10.313], [2.979, 5.037, 8.032], [2.113, 7.581, 7.546], [8.416, 0.855, 5.86], [7.224, 2.418, 8.317], [2.571, 6.758, 1.996], [9.341, 4.501, 7.432], [10.608, 1.0, 10.356], [9.755, 9.886, 4.344]], "Sn": [[5.89, 3.765, 7.743], [9.417, 1.399, 0.925], [10.318, 0.127, 6.036], [10.859, 6.258, 4.751], [7.009, 3.65, 4.237], [8.372, 8.326, 4.552], [1.062, 5.845, 8.356], [3.353, 10.694, 2.505], [9.486, 8.467, 8.915], [5.983, 5.199, 1.588], [8.01, 0.638, 7.91], [0.904, 10.511, 0.155], [2.772, 3.816, 6.159], [8.804, 7.241, 1.352], [0.291, 9.118, 2.899], [1.992, 9.53, 8.349], [3.968, 6.768, 6.915], [5.033, 9.875, 8.735], [10.42, 3.312, 6.295], [6.317, 6.877, 9.427], [9.607, 4.201, 2.639], [3.478, 4.655, 10.232], [5.465, 8.324, 3.853]]}}, "structure_relaxed_by_dft": {"cubic_cell_side_angstrom": 10.931, "positions_angstrom": {"In": [[3.706, 7.929, 0.632], [4.962, 0.672, 5.803], [0.774, 2.208, 9.016], [3.498, 1.349, 10.562], [4.735, 2.495, 2.451], [9.183, 4.605, 9.647], [6.646, 2.167, 10.385], [7.894, 6.001, 6.745], [3.336, 5.404, 3.325], [1.295, 1.987, 3.296], [7.102, 9.846, 0.639], [0.841, 6.165, 1.059], [2.5, 9.303, 5.303], [7.809, 0.56, 3.85]], "O": [[10.747, 7.978, 1.292], [4.698, 9.15, 2.083], [10.869, 1.775, 4.943], [10.459, 10.62, 1.672], [0.396, 5.282, 2.956], [7.554, 8.529, 2.344], [4.257, 10.208, 4.377], [7.738, 5.063, 2.846], [0.248, 4.205, 9.243], [5.105, 6.666, 2.676], [9.499, 7.273, 5.977], [8.627, 2.959, 10.899], [2.146, 3.746, 4.211], [1.097, 7.882, 4.353], [7.785, 0.539, 1.744], [7.058, 4.12, 6.074], [4.448, 2.665, 6.621], [0.395, 9.187, 9.554], [9.257, 9.952, 7.582], [4.992, 3.48, 9.542], [3.578, 10.208, 7.182], [4.754, 0.767, 1.285], [1.361, 2.735, 7.01], [8.474, 2.577, 3.365], [5.044, 7.945, 8.094], [10.049, 1.624, 7.6], [5.255, 4.231, 3.496], [10.293, 6.671, 9.001], [4.722, 6.247, 10.569], [3.87, 4.337, 1.336], [9.678, 4.504, 4.745], [5.588, 5.706, 7.473], [9.543, 7.228, 3.37], [6.875, 9.719, 4.533], [9.729, 5.433, 0.826], [3.652, 5.412, 5.442], [0.838, 5.265, 6.321], [10.707, 2.64, 1.95], [7.776, 7.59, 8.211], [0.985, 10.045, 6.605], [2.371, 3.001, 10.201], [7.174, 6.383, 0.446], [6.288, 3.246, 1.204], [4.026, 7.871, 5.22], [2.051, 9.312, 1.386], [5.129, 0.731, 9.547], [7.246, 5.043, 9.065], [2.061, 0.95, 1.247], [7.827, 0.335, 9.968], [1.98, 6.102, 10.237], [6.07, 1.735, 4.277], [8.667, 8.6, 10.725], [1.954, 0.411, 9.351], [6.25, 10.707, 7.284], [3.304, 1.519, 3.575], [1.577, 10.482, 3.728], [3.328, 9.207, 9.842], [6.846, 7.127, 5.021], [5.907, 8.789, 10.293], [2.992, 5.04, 8.024], [2.115, 7.585, 7.525], [8.399, 0.862, 5.858], [7.217, 2.409, 8.319], [2.565, 6.769, 1.987], [9.295, 4.517, 7.436], [10.604, 0.998, 10.341], [9.754, 9.893, 4.342]], "Sn": [[5.884, 3.748, 7.735], [9.414, 1.394, 0.921], [10.308, 0.141, 6.039], [10.85, 6.26, 4.75], [7.002, 3.631, 4.219], [8.377, 8.333, 4.579], [1.068, 5.859, 8.346], [3.365, 10.682, 2.491], [9.47, 8.467, 8.92], [5.979, 5.21, 1.597], [8.008, 0.635, 7.912], [0.917, 10.509, 0.151], [2.775, 3.791, 6.143], [8.793, 7.258, 1.36], [0.296, 9.121, 2.899], [1.985, 9.532, 8.333], [3.974, 6.748, 6.903], [5.03, 9.85, 8.716], [10.4, 3.333, 6.305], [6.325, 6.866, 9.435], [9.603, 4.198, 2.63], [3.466, 4.648, 10.226], [5.481, 8.319, 3.833]]}}, "run_times": ["melt and quench on the learned potential PET-MAD-S 1.6, 3 runs (101 to 104 atoms): 3,300 to 8,078 s each on 16 vCPUs (AMD EPYC).", "r²SCAN+rVV10 relaxation in VASP, 6 runs (101 to 104 atoms): 597 to 3,002 s each on 16 vCPUs (AMD EPYC, Intel Xeon).", "r²SCAN response to a field in VASP, 4 runs (101 to 104 atoms): 1,452 to 2,084 s each on 16 vCPUs (AMD EPYC, Intel Xeon).", "r²SCAN+rVV10 force constants in VASP, 4 runs (101 to 104 atoms): 841 to 1,407 s each on 16 vCPUs (AMD EPYC, Intel Xeon).", "r²SCAN+rVV10 elastic constants in VASP, 6 runs (101 to 104 atoms): 1,154 to 1,921 s each on 16 vCPUs (AMD EPYC, Intel Xeon).", "HSE06 levels in VASP, 4 runs (101 to 104 atoms): 206 to 450 s each on 16 vCPUs (AMD EPYC, Intel Xeon).", "r²SCAN optical spectrum in VASP, 4 runs (101 to 104 atoms): 1,876 to 2,347 s each on 16 vCPUs (AMD EPYC, Intel Xeon).", "melt and quench on the learned potential PET-MAD-S 1.6, 3 runs (101 to 104 atoms): 8,531 to 8,857 s each on 4 vCPUs (AMD EPYC)."]}